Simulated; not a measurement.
{"formula": "LaNi3Pt2", "space_group": "Cmmm", "property": "electric field gradients and quadrupole couplings", "method": {"name": "r²SCAN", "program": "our DFT code", "known_error": "These runs use our DFT code's usual PAW data, as the ground state did."}, "notes": ["The gradients are for atoms at rest. Vzz is the tensor's principal value of largest size. A coupling is the size of eQVzz/h, for the isotope's tabulated quadrupole moment Q (Stone, IAEA, INDC(NDS)-0833, 2021). A site's number counts its element's sites in the structure's order.", "Spin–orbit coupling is left out, which can move the gradients at and beside Pt. In our tests it moved some heavy elements' by next to nothing, and Bi's in Bi₂Se₃ by over half.", "We haven't compared a gradient at Pt with measurement, so the known error doesn't cover it.", "The gradients are those of the magnetic state, whose order, uneven filling of the orbitals or slight distortion can give a site a gradient or an asymmetry that the structure's symmetry forbids. Where it makes a site's atoms differ, the largest is given. An NQR line leaves out the hyperfine field of that order, which would split it.", "The remaining notes are on the crystal's structure and ground state.", "r²SCAN can give a metal moments that are too large, or that the real one lacks, and can choose the wrong order."], "caution": "Some of these results are doubtful; see the notes after them.", "structure": {"cell": {"a": 5.412, "b": 8.687, "c": 4.047}, "sites": [["La", "2a", 0, 0, 0], ["Ni", "2c", 0.5, 0, 0.5], ["Ni", "4i", 0, 0.3488, 0], ["Pt", "4f", 0.25, 0.25, 0.5]], "relaxed_in": "r²SCAN", "starting_structure": "a guess, made by putting other elements into another crystal's structure, and relaxing or resizing it with learned potentials"}, "values": {"sites": {"La": {"Vzz_1e21_V_per_m2": 7.67, "asymmetry": 0.43, "isotope": "139La", "quadrupole_coupling_size_MHz": 38.2, "highest_NQR_line_MHz": 8.03}, "Ni1": {"Vzz_1e21_V_per_m2": -0.88, "asymmetry": 0.86, "isotope": "61Ni", "quadrupole_coupling_size_MHz": 3.43, "highest_NQR_line_MHz": 1.92}, "Ni2": {"Vzz_1e21_V_per_m2": -0.98, "asymmetry": 0.36, "isotope": "61Ni", "quadrupole_coupling_size_MHz": 3.83, "highest_NQR_line_MHz": 1.95}, "Pt": {"Vzz_1e21_V_per_m2": -28.5, "asymmetry": 0.67, "Vzz_axis": "at 33° to its shortest bond (to Ni)"}}}, "ground_state": {"method": "r²SCAN", "program": "our DFT code", "energy_above_hull_meV_per_atom": 0, "magnetic_order": "ferromagnetic"}, "repeats": [{"of": "a calculation of field gradients", "report": ["Electric field gradients at Pt, by VASP in r²SCAN, for the crystal at rest. Vzz is the tensor's principal value of largest size, in 10²¹ V/m², and η its asymmetry. Every atom is held where it was in our DFT code's calculation of the field gradients.", "Pt: Vzz = −37.3 at 33° to its shortest bond (to Ni) and η = 0.64.", "Vzz at other sites: La +7.07, Ni1 +1.21 (with η = 0.87, so of unsure sign), Ni2 −0.74.", "Spin–orbit coupling is left out, which can move the gradients at and beside Pt.", "The number of sites follows from the structure, which the repeat holds, so it isn't checked.", "In our repeats of about 150 crystals, VASP's gradients of over 10²¹ V/m² at Os to Hg differed in size from those of our DFT code by a median 19%, and were the larger four times in five."]}], "notes_on_the_results": {"notes": ["By Löwdin's projections in our DFT code, Pt's d orbitals hold 9.02 electrons, and dxy + dx²−y² − (dxz + dyz)/2 − dz² is +0.11, with z along the axis of Vzz. These counts move charge from anions to cations, so they compare only between sites with like neighbours, and to about 0.03 electron. A positive imbalance makes Vzz more positive, but uneven p orbitals, which aren't counted, often outweigh it.", "The gradient at Pt is what is left of large parts that cancel.", "The gradient at Ni1 and Ni2 is less sure than the known error says. In our repeats of gradients over 0.3 × 10²¹ V/m² that passed our other checks, our DFT code's and VASP's sizes differed by over a quarter at 17 of 48 sites of Ni, against 4% of the sites of most other elements.", "At La, Ni1 and Ni2, a coarser mesh of k-points may change the gradient by up to a quarter, or by 0.04 × 10²¹ V/m² where it is small.", "Where the asymmetry is near 1, Vzz's sign and axis say little."]}, "run_times": {"this_property": ["Our DFT code, r²SCAN single point with electric field gradients (6 atoms, 4,000 k-points, spin-polarised): 64 s on 16 vCPUs (Intel Xeon).", "Our DFT code, r²SCAN single point with electric field gradients on a coarser k-mesh as a check (6 atoms, 1,920 k-points, spin-polarised): 5.5 min on 4 vCPUs (Intel Xeon).", "Our DFT code, r²SCAN single point (6 atoms, 960 k-points, spin-polarised): 2.2 min on 4 vCPUs (AMD EPYC).", "Together these used 48 vCPU-minutes."]}}